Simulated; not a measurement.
{"material": "amorphous Si₃₂Ge₁₃Te₅₅", "nominal_atomic_percent": {"Ge": 13.0, "Si": 32.0, "Te": 55.0}, "how_its_cells_were_made": "A learned potential (a NEP) cooled 6 melts of about 100 atoms (starting temperature 1200 K) at 0.7 K/ps, under 0.3 GPa, and another, PET-MAD, annealed them. VASP, in r²SCAN+rVV10 without spin, then relaxed each glass's atoms and volume at 0 K. The melts were cooled under a load, which was chosen to bring six trial glasses near their measured densities. So fast a quench leaves more disorder than a real glass has, and the composition may really crystallise or unmix.", "cell": "Number 3 of 6. One cell's values scatter about the glass's.", "atoms_in_the_cell": {"Ge": 13, "Si": 32, "Te": 55}, "structure": {"method": "A learned potential's quench, last relaxed in r²SCAN+rVV10 by our DFT code.", "cubic_cell_side_angstrom": 14.695, "positions_angstrom": {"Ge": [[8.02, 9.93, 7.89], [9.93, 4.81, 1.8], [4.28, 2.87, 12.71], [0.24, 14.01, 0.23], [1.49, 12.38, 1.72], [12.97, 4.79, 12.76], [9.64, 12.44, 12.79], [12.07, 12.88, 11.98], [10.05, 3.29, 7.19], [4.67, 5.25, 13.23], [1.44, 9.43, 4.75], [6.07, 3.45, 5.95], [11.47, 9.01, 8.32]], "Si": [[13.47, 1.61, 2.88], [8.97, 1.22, 4.02], [2.22, 13.33, 11.39], [4.36, 12.34, 11.01], [3.54, 5.88, 0.56], [11.02, 1.93, 11.09], [7.72, 3.06, 7.72], [2.07, 14.61, 13.38], [0.99, 11.42, 11.92], [10.71, 5.55, 7.43], [6.68, 8.17, 14.69], [1.81, 7.6, 12.41], [1.27, 10.69, 7.97], [8.93, 14.31, 9.53], [2.89, 4.96, 4.37], [11.34, 4.37, 3.75], [8.39, 8.56, 1.62], [8.97, 12.24, 2.84], [1.45, 7.01, 8.75], [2.89, 12.95, 5.47], [0.18, 10.28, 10.06], [0.37, 8.01, 10.57], [2.58, 12.64, 7.81], [9.68, 0.95, 1.8], [8.72, 6.51, 8.29], [3.68, 6.55, 11.47], [10.69, 2.45, 5.04], [4.22, 14.27, 14.29], [12.77, 5.47, 8.62], [10.52, 9.48, 0.97], [4.68, 10.19, 11.97], [11.34, 2.06, 8.81]], "Te": [[0.7, 9.96, 2.03], [8.09, 6.34, 2.83], [11.26, 6.49, 5.13], [7.12, 0.61, 7.96], [3.51, 3.89, 2.15], [12.73, 0.97, 5.22], [7.15, 6.03, 13.39], [12.79, 6.89, 10.87], [2.82, 8.72, 7.44], [8.81, 0.95, 11.69], [0.65, 13.33, 4.17], [1.71, 3.33, 5.98], [1.51, 6.86, 3.64], [10.32, 10.6, 6.63], [6.93, 2.7, 3.61], [4.54, 8.03, 1.42], [4.92, 5.77, 5.66], [12.08, 0.34, 1.17], [4.48, 0.04, 4.61], [5.14, 8.29, 10.41], [4.98, 12.27, 8.58], [11.13, 14.31, 8.24], [13.65, 3.12, 8.96], [7.37, 10.31, 3.18], [14.39, 6.55, 7.02], [13.63, 4.11, 2.76], [12.49, 7.94, 1.41], [9.23, 8.4, 9.92], [10.47, 9.85, 13.17], [2.79, 5.04, 9.63], [8.5, 11.96, 10.26], [10.55, 4.31, 11.69], [13.85, 11.69, 13.64], [8.85, 2.89, 0.41], [8.75, 13.58, 4.98], [1.13, 6.18, 14.37], [11.13, 6.15, 14.49], [3.92, 1.82, 6.75], [5.46, 1.7, 0.07], [13.09, 0.65, 11.86], [6.6, 10.43, 13.56], [5.0, 2.09, 10.43], [1.23, 1.07, 2.62], [14.18, 11.13, 6.26], [4.15, 12.66, 1.59], [1.34, 14.34, 9.24], [8.22, 13.74, 0.93], [7.61, 7.63, 6.4], [5.9, 13.64, 12.49], [7.27, 4.75, 9.54], [12.56, 11.22, 9.78], [2.53, 9.89, 13.41], [1.71, 2.4, 13.11], [11.29, 11.32, 2.52], [3.89, 10.83, 4.69]]}}, "density": {"method": "The volume that VASP's r²SCAN+rVV10 gave after the learned potential's quench.", "known_error": "It was about 4% under the measured density in 32 chalcogenide glasses and films.", "g_per_cm3": 4.64}, "thermal_conductivity": {"method": "Calculated by the harmonic theory of Allen and Feldman, in r²SCAN+rVV10 without spin, by our plane-wave PAW DFT code. That relaxed the cell's atoms again at its volume, to 0.003 eV/Å, and found its force constants by perturbation theory, at 300 eV and Γ. They were interpolated to 4×4×4 wavevectors. The long-ranged forces of the Born charges are left out in this cell, where the filled and empty levels at that k-point, which may be a defect's, lie within 0.5 eV, and the levels there are smeared by 0.05 eV. A mode's diffusivity sums its couplings to the others by the heat flux, and we gave that sum's delta function a Gaussian's standard deviation of 0.38 meV, which is four spacings of the lower half of the modes. The modes have Bose–Einstein statistics, and the structure is frozen at every temperature. Anharmonicity, the long free paths of sound waves, any electrons' heat and a film's interfaces are left out.", "known_error": "It usually reads low, and it failed its check on changes. For about 35 chalcogenide glasses and films at room temperature, it gave a median of about 0.75 of the measured value, and 0.6 to 1.15 for eight in ten. Most bulk selenides read about 0.7, as did Ge₂Sb₂Te₅, the best-measured film, while one laboratory's films and two Te-rich glasses mostly read high. It followed the changes among bulk Ge–Ga–Se glasses, but among like tellurides it did worse than assuming none. Other temperatures are unchecked, and many such glasses soften or crystallise below 600 K.", "at_300_k_w_per_m_k": 0.137, "along_x_y_and_z_at_300_k_w_per_m_k": [0.113, 0.158, 0.139], "by_temperature_w_per_m_k": {"100 K": 0.124, "150 K": 0.131, "200 K": 0.134, "250 K": 0.136, "300 K": 0.137, "400 K": 0.138, "500 K": 0.138, "600 K": 0.139}}, "run_times": ["r²SCAN+rVV10 relaxation, perturbation theory and Allen–Feldman sums in our DFT code (100 atoms): 874 s on 16 vCPUs (AMD EPYC)."]}